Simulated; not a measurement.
{"formula": "Sr2InTaO6", "space_group": "P2_1/c", "property": "point defect", "of": {"defect": "N on O's site", "site": ["O", "4e", 0.2623, 0.7064, 0.0352]}, "method": {"name": "HSE06 supercell at one k-point, with the atoms held where r²SCAN left them after a search in PBEsol, and corrected for its size", "program": "VASP 6.6.1, with our DFT code for the band gap and the permittivities, and pydefect 0.10.1 for the correction"}, "notes": ["Only the nearest neighbours are listed, so longer bonds may be left out.", "In such a compound of Ta, HSE06's gap may be too wide as well as too narrow, and the levels' depths err with it.", "The remaining notes are on the crystal's structure and ground state.", "In a wide-gap oxide of Ti, V, Nb, Ta, Mo or W, the gap in r²SCAN is typically 0 to 15% below the measured edge of absorption, by our tests."], "caution": "Some of these results are doubtful; see the notes after them.", "structure": {"cell": {"a": 5.735, "b": 5.766, "c": 9.933, "beta": 125.19}, "sites": [["Sr", "4e", 0.2555, 0.0292, 0.7496], ["In", "2a", 0, 0, 0], ["Ta", "2d", 0.5, 0, 0.5], ["O", "4e", 0.1913, 0.0158, 0.2606], ["O", "4e", 0.2623, 0.7064, 0.0352], ["O", "4e", 0.3327, 0.2264, 0.0375]], "relaxed_in": "r²SCAN", "starting_structure": "a measured one from the Crystallography Open Database"}, "values": {"host_band_gap_eV": 5.84, "stable_charges": [3, 2, 0, -1], "transition_levels": [{"charges": "+3/+2", "above_valence_band_eV": 0.94, "below_conduction_band_eV": 4.91}, {"charges": "+2/0", "above_valence_band_eV": 1.84, "below_conduction_band_eV": 4.0}, {"charges": "0/-1", "above_valence_band_eV": 2.03, "below_conduction_band_eV": 3.81}]}, "ground_state": {"method": "r²SCAN", "program": "our DFT code", "energy_above_hull_meV_per_atom": 0, "magnetic_order": "none"}, "notes_on_the_results": {"notes": ["Charges from +3 to −1 were calculated, in a supercell of 80 atoms whose images lie 11.5 Å apart. There, at one mean-value k-point, away from Γ, VASP relaxed 21 defect structures with PBEsol, and then, with r²SCAN, the best at each charge that the defect held. A relaxation stops, often at its first step in the second functional, once it is predicted to gain under 4 meV more in the first or 8 meV in the second, and that gain is counted. One that runs out of steps may have up to 50 meV left. The size correction (after Kumagai and Oba) uses a static permittivity of 20 to 23 by axis. Of three sites it is on the one that is lowest at a charge of −1, by 0.01 and 0.03 eV in PBEsol. Its other charges were started only there, and on another site its levels may differ.", "VASP then ran HSE06 on five of the defect's structures and on the perfect cell, with the atoms held. Those are the states that were stable in r²SCAN or might become so, and the hybrid hasn't tested any other charge. The valence-band top is the perfect cell's highest level, moved by r²SCAN's step from its k-point to the true top, and the gap of 5.8 eV is HSE06's by our DFT code. These values leave out spin–orbit coupling, which narrows the ground state's gap by 0.03 eV.", "As the Fermi level rises through the gap, the defect's charge goes from +3 to +2, then 0, then −1. (+3/+2) lies 0.94 eV above the valence-band top and 4.91 eV below the conduction-band bottom. (+2/0) lies 1.84 eV above the valence-band top and 4.00 eV below the conduction-band bottom. It takes more than one electron at once (negative U), and there the charge +1 lies 0.26 eV higher. (0/−1) lies 2.03 eV above the valence-band top and 3.81 eV below the conduction-band bottom.", "Counting from the valence-band top, the study from r²SCAN's energies, in the same gap, has (+3/+2) at 0.83 eV; (+2/0) at 1.70 eV; (0/−1) at 2.09 eV.", "At a charge of −1, it has 1 Ta at 1.90 Å, 1 In at 2.11 Å and 1 Sr at 2.58 Å, where O had 1 Ta at 1.99 Å, 1 In at 2.15 Å and 1 Sr at 2.55 Å. At a charge of 0, with one unpaired electron and 74% of the atoms' spin on one N, it has 1 Ta at 2.06 Å, 1 In at 2.15 Å and 1 Sr at 2.65 Å, where O had 1 Ta at 1.99 Å, 1 In at 2.15 Å and 1 Sr at 2.55 Å. At a charge of +2, with one unpaired electron and 64% of the atoms' spin on one N, it has 1 O at 1.38 Å, 1 Ta at 2.17 Å and 1 In at 2.26 Å, where O had 1 Ta at 1.99 Å, 1 In at 2.15 Å and 1 Sr at 2.55 Å (of which 1 Sr is now 2.84 Å away), and lies 0.3 Å off the site, and one O atom has moved 1.3 Å towards the defect's site. At a charge of +3, it has 2 O at 1.47 to 1.52 Å and 1 Ta at 2.03 Å, where O had 1 Ta at 1.99 Å, 1 In at 2.15 Å and 1 Sr at 2.55 Å (of which 1 Sr is now 3.97 Å away and 1 In is now 2.90 Å away), and lies 1.3 Å off the site.", "At a charge of +3, HSE06 leaves a force of 0.8 eV/Å, net of any in the perfect cell, on an atom, so that state might gain up to some tenths of an eV by relaxing."], "on_the_method": {"known_error": "Only two deep acceptors' levels were checked, which were 0.06 and 0.13 eV deeper than measured."}}, "run_times": {"this_property": ["Our DFT code, r²SCAN single point (20 atoms, 36 k-points): 16 s on 4 vCPUs (Intel Xeon).", "Our DFT code, HSE06 single point with band energies (20 atoms, 24 k-points, bands at 6 k-points): 62 s on 16 vCPUs (AMD EPYC).", "Our DFT code, r²SCAN single point with band energies (20 atoms, 64 k-points, bands at 4 k-points): 21 s on 4 vCPUs (Intel Xeon).", "Our DFT code, r²SCAN DFPT Γ-point phonons, permittivity and Born charges with their ground state (20 atoms, 36 k-points, further k-points of its own for the field's response): 56 s on 16 vCPUs (AMD EPYC).", "pydefect, finite-size charge corrections, 27 runs: 1 to 3 s each on 4 vCPUs, summing to 52 s.", "Its runs, timed or not, include those on the perfect crystal, and the semilocal search for the defect's structures."]}}